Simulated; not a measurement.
{"formula": "NaHg(SO4)F", "space_group": "C2/c", "property": "spin–orbit splittings at the band edges", "method": {"name": "r²SCAN with spin–orbit coupling", "program": "dft", "known_error": "In our tests on 11 semiconductors with no atom heavier than tellurium, r²SCAN's split-off energies were typically 5% under the measured ones (in Carrier and Wei, arXiv:cond-mat/0403409), while its gaps are usually too narrow, and its spin splittings have had only one test against measurement (Sakano et al., arXiv:1205.3005)."}, "notes": ["The bands, and so the gap, were made self-consistent with spin–orbit coupling, with no atom moved.", "The crystal has an inversion, which with time reversal keeps every level twofold, so no band's spins are split.", "Coordinates of k are in the reciprocal axes of the conventional cell.", "The remaining notes are on the crystal's structure and ground state.", "The gap in r²SCAN is typically 20 to 30% too narrow, by our tests."], "structure": {"cell": {"a": 6.756, "b": 8.984, "c": 7.719, "beta": 108.06}, "sites": [["Na", "4e", 0, 0.359, 0.25], ["Hg", "4a", 0, 0, 0], ["S", "4e", 0, 0.6944, 0.25], ["O", "8f", 0.1286, 0.4011, 0.8984], ["O", "8f", 0.1365, 0.2083, 0.6784], ["F", "4e", 0, 0.1149, 0.25]], "relaxed_in": "r²SCAN", "starting_structure": "a calculated one from the Open Quantum Materials Database"}, "values": {"r²SCAN_gap_without_the_coupling_eV": 2.5, "r²SCAN_gap_with_the_coupling_eV": 2.43, "valence_top_at": "zone-boundary point k = (0.5, 0.5, 0)", "conduction_bottom_at": "Γ", "valence_spin_splitting_meV": 0, "valence_spin_splitting_coefficient_α_eV_Å": 0, "conduction_spin_splitting_meV": 0, "conduction_spin_splitting_coefficient_α_eV_Å": 0}, "ground_state": {"method": "r²SCAN", "program": "dft", "energy_above_hull_meV_per_atom": 30, "magnetic_order": "none"}, "notes_on_the_results": {"notes": ["Without the coupling, neither edge is a threefold level that lies clear of the other bands, so no split-off energy is given."]}, "run_times": {"this_property": ["r²SCAN+SOC single point with band energies (16 atoms, 45 k-points, with a search for the band edges over many further k-points): 15 s on 16 vCPUs (Intel Xeon)."]}}